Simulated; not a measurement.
{"property": "XPS core-level shifts at a defect", "host": "4H-SiC", "formula": "SiC", "space_group": "P6_3mc", "defect": "Cl on a site of C next to an interstitial O", "symbol": "Cl_C–O_i(-1)", "charge": -1, "series": ["Core-level shifts of Cl in 4H-SiC", "Core-level shifts of O in 4H-SiC", "Core-level shifts of the host's atoms around a guest on a site of C next to an interstitial O in 4H-SiC"], "method": "Every value is calculated by DFT, and not measured, in the plane-wave PAW program VASP 6.6.1. The cell has 160 sites, on a lattice from r²SCAN in our DFT code, with one mean-value k-point, a cutoff of 410 eV and the PAW files C, Cl_GW, O and Si_GW. The start is the lowest state of this charge in an earlier search of many sites, shapes and spins, in r²SCAN and HSE06. Its relaxation is in the meta-GGA r²SCAN, as a closed shell. That state's bonds, charges and core levels are used to choose at most three atoms, within 5.5 Å of the defect. On that structure, r²SCAN, the screened hybrid HSE06 and the GGA PBEsol give each one's binding energy as the difference of two total energies (ΔSCF), without and with a whole core hole. Its electron leaves the cell, the valence electrons relax, and the atoms and the other core electrons are held. The hole has no spin, and there is no spin–orbit coupling. Such an energy holds a constant of the PAW file, so only its shift is given, from a reference in the same supercell. Our own code aligns each cell with the perfect one by its far atoms' core levels, and takes out the potential of a charged defect's images, as Kumagai and Oba's point charges (Phys. Rev. B 89, 195205) in the crystal's calculated static permittivity. Bader charges are from critic2, with the smooth valence density summed in the whole density's basins, so they can differ from all-electron ones. The warm-ups start from neutral atoms' density, which in a charged cell draws a harmless warning from VASP's mixer (BRMIX).", "definitions": "A positive shift is to a higher binding energy. It's that between two peaks of one sample, with one Fermi level, in the limit of few defects. A defect that moves the Fermi level also moves all the peaks together, which isn't counted. A charged defect's own potential is counted, with no screening by free carriers or by a nearby defect of the other sign. The initial-state part is from the Kohn–Sham core level in the ground state, and the screening part is the rest, which is negative where the electrons screen the hole better than at the reference. The final state is the one that an SCF with a closed shell reached, and there are no satellites, widths or intensities. Few atoms lie beside a dilute defect, so a shift doesn't show that its peak could be seen. A small v is a vacancy.", "lab_check": "This method missed its lab check, whose mark was a mean miss of 25%. On 36 shifts of a host's atom with one or two known bonds changed, r²SCAN's mean miss was 0.63 eV, or 56% of the measured shifts' mean size (59% in HSE06 and 52% in PBEsol). Of the 34 that were measured at 0.3 eV or more, it gave 33 the right sign and 1 almost no shift, but it gave the smaller shift of Si–H in silicon the wrong sign. All are lines of O, C, Si, Ge or As, so no metal's line was checked, and none was measured at a lone defect in a bulk crystal. They are of the same bond at a surface, at an interface or in a film, where its strain, screening and charge differ. Our shift was too large in 13 of the 14 where our defect was charged (mostly O–H), and too small in 15 of the 22 where it was neutral. On 6 shifts between two forms of a guest, mostly in heavily doped or implanted samples, r²SCAN's mean miss was 2.55 eV (89%), with every sign right. Most of that miss is from two shifts in SiO₂ between forms of opposite charge, which it made about 2.5 times too large.", "known_error": "In our tests in r²SCAN, a cell about twice as large moved 35 shifts at 16 charged defects by a mean 0.02 eV (1.5% of their mean size) and at most 0.08, and 12 shifts at 6 neutral ones by a mean 0.04 eV (6%) and at most 0.15, at a deep defect in silicon. A cutoff of 600 eV with harder PAW files for the light elements moved 20 shifts by a mean 0.01 eV (0.7%). Like atoms' core levels in the perfect cells differ by up to 0.04 eV, and mostly by under 0.01, so a shift of under 0.1 eV means little. Searching 61 defects again, with three times the random moves, found a lower state at 7 of their 183 stable charges (4%).", "notes": ["In our tests on a few gas molecules, the frozen core of this PAW file for Si made Si 2p shifts about 10% larger than all-electron ΔSCF's in PySCF with bonds to F or Cl, and about 20% with bonds to O."], "lines": [{"line": "Cl 2p", "atom": "Cl1", "which": "the defect's own Cl", "neighbours_in_r²SCAN": "4 Si at 2.08 to 2.55 Å and 1 O at 2.31 Å", "Bader_charge_in_r²SCAN_e": -0.91, "against": "the line of Cl_C(+3) in the same crystal", "shift_eV": {"r²SCAN": -3.54, "HSE06": -3.55, "PBEsol": -3.35}, "agreement_between_methods": "The three methods agree on the sign. They span 0.20 eV, or 6% of their mean size.", "parts_in_r²SCAN_eV": {"initial_state": -3.59, "screening": 0.05}, "alignment_and_images_included_in_r²SCAN_eV": -1.24, "reference_sites_in_r²SCAN": [{"neighbours": "4 Si at 2.28 to 2.38 Å", "Bader_charge_e": -0.92}]}, {"line": "O 1s", "atom": "O2", "which": "the defect's own O", "neighbours_in_r²SCAN": "3 Si at 1.69 to 1.95 Å", "Bader_charge_in_r²SCAN_e": -1.68, "against": "the line of O_C(+2) in the same crystal", "note": "With the hole the far atoms feel only part of the charge that they do of a hole in the perfect crystal (58% in PBEsol). So some charge may have fallen towards that hole, or another final state may lie close by, and this shift is less sure.", "shift_eV": {"r²SCAN": -3.83, "HSE06": -3.82, "PBEsol": -3.59}, "agreement_between_methods": "The three methods agree on the sign. They span 0.24 eV, or 6% of their mean size.", "parts_in_r²SCAN_eV": {"initial_state": -4.54, "screening": 0.71}, "alignment_and_images_included_in_r²SCAN_eV": -0.85, "reference_sites_in_r²SCAN": [{"neighbours": "4 Si at 2.00 to 2.02 Å", "Bader_charge_e": -1.66}]}, {"line": "Si 2p", "atom": "Si9", "which": "the Si whose bonds the defect changes most, or one of several such, which is on or near a site of its own, 2.3 Å from the nearest part of the defect", "neighbours_in_r²SCAN": "3 C at 1.86 Å, 1 Cl at 2.31 Å and 2 Si at 2.45 to 2.46 Å", "Bader_charge_in_r²SCAN_e": 2.05, "against": "the line of Si on the same kind of site in the perfect crystal", "shift_eV": {"r²SCAN": -1.57, "HSE06": -1.65, "PBEsol": -1.36}, "shift_from_the_mean_line_of_all_its_sites_eV": {"r²SCAN": -1.55, "HSE06": -1.63, "PBEsol": -1.34}, "agreement_between_methods": "The three methods agree on the sign. They span 0.29 eV, or 19% of their mean size.", "parts_in_r²SCAN_eV": {"initial_state": -0.98, "screening": -0.59}, "alignment_and_images_included_in_r²SCAN_eV": -0.16, "reference_sites_in_r²SCAN": [{"share": 0.5, "neighbours": "4 C at 1.88 to 1.89 Å", "Bader_charge_e": 2.74, "shift_from_the_mean_eV": -0.02}, {"is_this_atom's": true, "share": 0.5, "neighbours": "4 C at 1.89 to 1.90 Å", "Bader_charge_e": 2.73, "shift_from_the_mean_eV": 0.02}]}], "structure_in_r²SCAN": {"shape": "One Cl lies 0.61 Å from a 4-fold site of C, with 4 Si at 2.08 to 2.55 Å and 1 O at 2.31 Å. One O lies between the sites, with 3 Si at 1.69 to 1.95 Å. Those two atoms are 2.31 Å apart. Of the host's other atoms, these have drawn together: Si–Si from 3.08 to 2.45 Å and Si–Si from 3.08 to 2.46 Å. The site of C that holds Cl is of kind 2 of 2, which has 4 Si at 1.89 Å in the perfect crystal.", "largest_force_eV_per_Å": 0.04, "triplet_above_the_closed_shell_at_this_structure_and_k_point_eV": 0.67, "nearest_and_most_shifted_atoms": {"columns": "atom, x, y and z (Å from the defect's middle), Bader charge (e), and initial-state shift (eV; C 1s, Cl 2p, O 1s and Si 2p) from its own site in the perfect crystal, or for one of the defect's own atoms from its reference", "rows": ["Cl1 0.879 0.510 -0.544 -0.91 -3.59", "O2 -0.879 -0.510 0.544 -1.68 -4.54", "Si3 0.277 -1.738 0.492 +2.79 +0.26", "Si4 -1.368 1.105 0.490 +2.79 +0.26", "Si5 -2.562 -1.487 0.369 +2.78 -0.18", "Si6 0.426 0.250 -2.556 +2.74 +0.40", "C7 -1.163 -2.625 -0.305 -2.72 -0.85", "C8 -2.856 0.297 -0.304 -2.73 -0.84", "Si9 2.620 1.512 0.603 +2.05 -0.98", "C10 -1.158 1.187 2.343 -2.72 -0.35", "C11 0.451 -1.600 2.344 -2.72 -0.35", "C12 -2.659 -1.539 2.284 -2.71 -0.32", "C13 1.976 3.015 -0.290 -2.79 -0.58", "C14 3.604 0.205 -0.290 -2.79 -0.56", "Si15 0.410 0.235 2.880 +2.69 -0.06", "C16 1.986 -0.672 -2.864 -2.75 -0.14", "Si17 -4.299 1.155 0.366 +2.76 -0.59", "Si18 -1.154 -4.305 0.362 +2.76 -0.56", "C19 -4.159 -2.416 -0.241 -2.72 -0.57"]}, "references": {"Cl_C(+3)": "One Cl lies on a 4-fold site of C, with 4 Si at 2.28 to 2.38 Å. The site of C that holds Cl is of kind 2 of 2, which has 4 Si at 1.89 Å in the perfect crystal.", "O_C(+2)": "One O lies on a 4-fold site of C, with 4 Si at 2.00 to 2.02 Å. The site of C that holds O is of kind 1 of 2, which has 4 Si at 1.88 to 1.90 Å in the perfect crystal."}, "primitive_cell_Å": ["3.0779 0.0000 0.0000", "-1.5390 2.6655 0.0000", "0.0000 0.0000 10.0772"], "supercell_matrix": [[0, 4, 0], [2, -1, -1], [-5, -2, 0]], "nearest_image_Å": 12.3}, "run_times": ["r²SCAN relaxation in VASP, with core levels and a triplet's single point, 3 runs (160 to 161 atoms): 345 to 726 s each on 16 vCPUs (AMD EPYC, Intel Xeon).", "r²SCAN relaxation of the perfect cell in VASP, with core levels and Bader charges (160 atoms): 369 s on 16 vCPUs (AMD EPYC).", "r²SCAN single point in VASP, and its Bader charges in critic2, 4 runs (160 to 161 atoms): 192 to 310 s each on 16 vCPUs (AMD EPYC, Intel Xeon).", "r²SCAN single points without a core hole and with each, in VASP, from a semilocal warm-up, 5 runs (160 to 161 atoms): 379 to 752 s each on 16 vCPUs (AMD EPYC).", "HSE06 single point without a core hole, in VASP, from a semilocal warm-up, 4 runs (160 to 161 atoms): 621 to 722 s each on 16 vCPUs (AMD EPYC, Intel Xeon).", "HSE06 single point with a core hole, in VASP, from a semilocal warm-up, 9 runs (160 to 161 atoms): 397 to 1,292 s each on 16 vCPUs (AMD EPYC, Intel Xeon).", "PBEsol single points without a core hole and with each, in VASP, from a semilocal warm-up, 5 runs (160 to 161 atoms): 113 to 273 s each on 16 vCPUs (AMD EPYC).", "PBEsol single point without a core hole, in VASP, from a semilocal warm-up (160 atoms): 72 s on 16 vCPUs (AMD EPYC)."]}